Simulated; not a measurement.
{"formula": "C14H22N2Sn", "space_group": "Cmcm", "property": "Mössbauer parameters", "of": {"nucleus": "119Sn"}, "method": {"name": "r²SCAN+rVV10", "program": "dft", "known_error": "In our tests its isomer shifts missed 27 measured ones by 0.12 mm/s on average, and its splittings were typically a quarter off, and too large for tin(II)."}, "notes": ["The parameters are for atoms at rest. Velocities are for the γ ray of 23.87 keV. The splitting has the sign of eQVzz, for the excited level's tabulated quadrupole moment Q of −132 mb (Stone, IAEA, INDC(NDS)-0833, 2021).", "The isomer shift is against CaSnO₃ or SnO₂, from the density at the nucleus by a straight line that is fitted to the measured shifts of 27 sites. How well it ranks similar crystals hasn't been tested.", "Spin–orbit coupling is left out, which can move the gradients at and beside Sn. In our tests it moved some heavy elements' by next to nothing, and Bi's in Bi₂Se₃ by over half."], "caution": "The crystal's structure or ground state is in some doubt; see the notes after the results.", "structure": {"cell": {"a": 6.793, "b": 10.517, "c": 19.386}, "sites": [["N", "8f", 0, 0.1608, 0.1815], ["H", "8f", 0, 0.0782, 0.6228], ["H", "8f", 0, 0.2793, 0.6865], ["H", "8f", 0, 0.3406, 0.0368], ["H", "16h", 0.1306, 0.3672, 0.1143], ["H", "16h", 0.1809, 0.1443, 0.0164], ["H", "16h", 0.2051, 0.0243, 0.0791], ["H", "16h", 0.1837, 0.3266, 0.5928], ["Sn", "4c", 0, 0.3154, 0.25], ["C", "8f", 0, 0.0432, 0.2126], ["C", "8f", 0, 0.0748, 0.6785], ["C", "8f", 0, 0.1792, 0.106], ["C", "8f", 0, 0.1898, 0.7142], ["C", "8f", 0, 0.3223, 0.0922], ["C", "16h", 0.1864, 0.1259, 0.0718]], "relaxed_in": "r²SCAN+rVV10", "starting_structure": "a measured one from the Crystallography Open Database"}, "values": {"sites": {"Sn": {"isomer_shift_mm_per_s": 2.91, "quadrupole_splitting_mm_per_s": 3.27, "Vzz_1e21_V_per_m2": -38.0, "asymmetry": 0.48, "Vzz_axis": "along b"}}}, "ground_state": {"method": "r²SCAN+rVV10", "program": "dft", "energy_above_hull_meV_per_atom": 113, "magnetic_order": "none"}, "notes_on_the_results": {"notes": ["By Löwdin's projections, Sn's valence shell holds 1.74 s and 1.60 p electrons, of which the p orbital along the axis of Vzz holds 0.77 electrons, and the two across it 0.42 each on average. These counts move charge from anions to cations, so they compare only between sites with like neighbours, and to about 0.03 electron. In our tests such counts followed large changes of a gradient, but not always those of about 10%. In a few test crystals an s electron was worth about +3.6 mm/s of shift, and a p electron −0.4.", "The remaining notes are on the crystal's structure and ground state.", "In our tests on crystals of molecules, so narrow a gap in r²SCAN+rVV10 was typically 25 to 40% narrower than HSE06's, which may itself be too narrow."]}, "run_times": {"this_property": ["r²SCAN+rVV10 single point with electric field gradients (78 atoms, 60 k-points): 21 s on 16 vCPUs (AMD EPYC).", "r²SCAN+rVV10 single point (78 atoms, 60 k-points): 30 s on 16 vCPUs (AMD EPYC).", "Together these used 14 vCPU-minutes."]}}